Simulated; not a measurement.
{"formula": "MgSiAsP", "space_group": "I2_12_12_1", "property": "Bader charges", "method": {"name": "r²SCAN, with Bader's analysis of the density", "program": "our DFT code", "known_error": "In our tests on over 100 crystals, our DFT code's and VASP's mean charges of an element differed by 0.01 e in the median, and by about 0.3 e at most, in perchlorates, where our DFT code's match a calculation with all the electrons."}, "notes": ["A Bader charge is not an oxidation state: in a salt it's usually smaller, and in an alloy it also counts how the atoms share the space.", "Our own script averages the atoms' charges, and gives any maximum of the density on a bond between two like atoms of a non-metal or metalloid to those atoms.", "The remaining notes are on the crystal's structure and ground state.", "The gap in r²SCAN is typically 20 to 30% too narrow, by our tests."], "values": {"mean_charges_e": {"Mg": 1.61, "Si": 1.79, "As": -1.54, "P": -1.86}, "mean_basin_volumes_Å3": {"Mg": 7.0, "Si": 10.8, "As": 35.8, "P": 34.6}}, "structure": {"cell": {"a": 5.78, "b": 5.853, "c": 10.44}, "sites": [["Mg", "4c", 0, 0.25, 0.1172], ["Si", "4c", 0, 0.25, 0.621], ["As", "4a", 0.2838, 0, 0.25], ["P", "4b", 0.25, 0.5452, 0]], "relaxed_in": "r²SCAN", "starting_structure": "a calculated one, made by putting other elements into a structure from the Materials Project or the Crystallography Open Database and relaxing it with the learned potential PET-OMat"}, "ground_state": {"method": "r²SCAN", "program": "our DFT code", "energy_above_hull_meV_per_atom": 5, "magnetic_order": "none"}, "run_times": {"this_property": ["Our DFT code, r²SCAN single point with Bader charges (8 atoms, 245 k-points): 16 s on 4 vCPUs (AMD EPYC)."]}}